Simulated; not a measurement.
{"formula": "Sc2IrCuGa4", "space_group": "Amm2", "property": "electric field gradients and quadrupole couplings", "method": {"name": "r²SCAN", "program": "dft", "known_error": "These runs use's own PAW data, which differ from the ground state's."}, "notes": ["The gradients are for atoms at rest. Vzz is the tensor's principal value of largest size. A coupling is the size of eQVzz/h, for the isotope's tabulated quadrupole moment Q (Stone, IAEA, INDC(NDS)-0833, 2021). A site's number counts its element's sites in the structure's order.", "Spin–orbit coupling is left out, which can move the gradients at and beside Ir. In our tests it moved some heavy elements' by next to nothing, and Bi's in Bi₂Se₃ by over half."], "caution": "Some of these results are doubtful; see the notes after them.", "values": {"sites": {"Sc1": {"Vzz_1e21_V_per_m2": -4.35, "asymmetry": 0.72, "isotope": "45Sc", "quadrupole_coupling_size_MHz": 23.2, "highest_NQR_line_MHz": 4.69}, "Sc2": {"Vzz_1e21_V_per_m2": 0.91, "asymmetry": 0.95, "isotope": "45Sc", "quadrupole_coupling_size_MHz": 4.81, "highest_NQR_line_MHz": 0.932}, "Ir": {"Vzz_1e21_V_per_m2": 12.6, "asymmetry": 0.18, "Vzz_axis": "along a", "isotope": "191Ir", "quadrupole_coupling_size_MHz": 248, "highest_NQR_line_MHz": 125}, "Cu": {"Vzz_1e21_V_per_m2": 2.96, "asymmetry": 0.35, "isotope": "63Cu", "quadrupole_coupling_size_MHz": 15.7, "highest_NQR_line_MHz": 8.02}, "Ga1": {"Vzz_1e21_V_per_m2": 7.28, "asymmetry": 0.52, "isotope": "69Ga", "quadrupole_coupling_size_MHz": 30.1, "highest_NQR_line_MHz": 15.7}, "Ga2": {"Vzz_1e21_V_per_m2": -4.02, "asymmetry": 0.71, "isotope": "69Ga", "quadrupole_coupling_size_MHz": 16.6, "highest_NQR_line_MHz": 8.98}}}, "structure": {"cell": {"a": 6.508, "b": 4.119, "c": 9.703}, "sites": [["Sc", "2a", 0, 0, 0], ["Sc", "2b", 0.5, 0, 0.161], ["Ir", "2a", 0, 0, 0.2865], ["Cu", "2b", 0.5, 0, 0.8765], ["Ga", "4c", 0.205, 0, 0.7125], ["Ga", "4c", 0.3057, 0, 0.4494]], "relaxed_in": "r²SCAN", "starting_structure": "a calculated one from the Open Quantum Materials Database"}, "ground_state": {"method": "r²SCAN", "program": "dft", "energy_above_hull_meV_per_atom": 2, "magnetic_order": "none"}, "notes_on_the_results": {"notes": ["By Löwdin's projections in the DFT code, Ir's d orbitals hold 8.11 electrons, and dxy + dx²−y² − (dxz + dyz)/2 − dz² is +0.10, with z along the axis of Vzz. These counts move charge from anions to cations, so they compare only between sites with like neighbours, and to about 0.03 electron. A positive imbalance makes Vzz more positive, but uneven p orbitals, which aren't counted, often outweigh it.", "The gradient at Ir is less sure than the known error says.", "At Sc1, Sc2, Cu, Ga1 and Ga2, a coarser mesh of k-points may change the gradient by up to a quarter, or by 0.04 × 10²¹ V/m² where it is small.", "Where the asymmetry is near 1, Vzz's sign and axis say little."]}, "run_times": {"this_property": ["r²SCAN single point with electric field gradients (8 atoms, 3,240 k-points): 2.3 min on 4 vCPUs (Intel Xeon).", "r²SCAN single point with electric field gradients on a coarser k-mesh as a check (8 atoms, 1,536 k-points): 81 s on 4 vCPUs (Intel Xeon).", "r²SCAN single point (8 atoms, 750 k-points): 49 s on 4 vCPUs (AMD EPYC).", "Together these used 18 vCPU-minutes."]}}